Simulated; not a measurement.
{"formula": "PrInO3", "space_group": "Pnma", "property": "point defect", "of": {"defect": "Cl on O's site", "site": ["O", "4c", 0.4526, 0.25, 0.6182]}, "method": {"name": "HSE06 supercell at one k-point, with the atoms held where r²SCAN left them after a search in PBEsol, and corrected for its size", "program": "VASP 6.6.1, with our DFT code for the band gap and the permittivities, and pydefect 0.10.1 for the correction", "known_error": "Twenty donors' levels were 0.13 eV from measured ones on average, but the eight deeper than 0.1 eV were 0.3 off and the worst 1.2."}, "notes": ["Charges from +1 to −1 were calculated, in a supercell of 80 atoms whose images lie 11.4 Å apart. There, at one mean-value k-point, away from Γ, VASP relaxed eleven defect structures with PBEsol, and then, with r²SCAN, the best at each charge that the defect held. A relaxation stops, often at its first step in the second functional, once it is predicted to gain under 4 meV more in the first or 8 meV in the second, and that gain is counted. One that runs out of steps may have up to 50 meV left. The size correction (after Kumagai and Oba) uses a static permittivity of 18 to 22 by axis. Of two sites it is on the one that is lowest at a charge of +1, by 0.07 eV in PBEsol. Its other charges were started only there, and on another site its levels may differ.", "Only the nearest neighbours are listed, so longer bonds may be left out.", "The remaining notes are on the crystal's structure and ground state.", "Pr is calculated as trivalent, with its 4f electrons held in the core, so their moment and levels are left out. Its PAW file is pslibrary's, regenerated with an added f projector that was set by agreement with VASP.", "Pr's filled 4f level can really lie above the anions' bands, and narrow the gap greatly.", "The gap in r²SCAN is usually too narrow, unless a real 4f level lies inside it."], "caution": "Some of these results are doubtful; see the notes after them.", "values": {"host_band_gap_eV": 4.21, "stable_charges": [1, 0], "transition_levels": [{"charges": "+1/0", "above_valence_band_eV": 4.19, "below_conduction_band_eV": 0.01, "kind": "shallow donor"}]}, "structure": {"cell": {"a": 5.958, "b": 8.205, "c": 5.676}, "sites": [["Pr", "4c", 0.0606, 0.25, 0.4812], ["In", "4a", 0, 0, 0], ["O", "4c", 0.4526, 0.25, 0.6182], ["O", "8d", 0.1971, 0.5618, 0.6945]], "relaxed_in": "r²SCAN", "starting_structure": "a calculated one from the Materials Project"}, "ground_state": {"method": "r²SCAN", "program": "our DFT code", "energy_above_hull_meV_per_atom": 0, "magnetic_order_without_4f_moments": "none"}, "notes_on_the_results": {"notes": ["VASP then ran HSE06 on two of the defect's structures and on the perfect cell, with the atoms held. Those are the states that were stable in r²SCAN or might become so, and the hybrid hasn't tested any other charge. The valence-band top is the perfect cell's highest level, moved by r²SCAN's step from its k-point to the true top, and the gap of 4.2 eV is HSE06's by our DFT code. The 4f electrons of Pr are held in the core, so any band edge, level or trapping that they would bring is left out.", "As the Fermi level rises through the gap, the defect's charge goes from +1 to 0. (+1/0) is shallow: no deeper state of its electron was found, and a hydrogen-like model with a calculated band mass of 0.41 free-electron masses binds it by roughly 0.014 eV. No negative state was found to be stable in the gap.", "Counting from the valence-band top, the study from r²SCAN's energies, in the same gap, has (+1/0) shallow, about 0.014 eV from the conduction-band bottom by a hydrogen-like model.", "At a charge of +1, it has 2 In at 2.49 Å and 3 Pr at 2.66 to 3.53 Å, where O had 2 In at 2.18 Å and 3 Pr at 2.36 to 3.71 Å.", "In HSE06 some of the charge is in a band at a charge of 0, so that state is left out.", "At a charge of −1 the extra electrons spread widely from each of the search's usual starting structures that settled in PBEsol, whose conduction band lies too low. So four distorted starting structures were relaxed again at a k-point where that band lies 0.60 eV higher. None gave a settled structure with those electrons localised in the gap. A DX centre isn't ruled out.", "These further numbers aren't settled. A state at a charge of 0 isn't counted, since some of the charge is in a band. If it is counted, then by HSE06's own states, at +1 and 0, (+1/0) lies 0.19 eV inside the conduction band. The energy of so spread an electron depends on the cell. At its one k-point, the perfect crystal's lowest empty level lies 0.54 eV above the conduction-band bottom, and the electron gains up to 0.12 eV by exchange with itself.", "A shallow level's depth isn't the hybrid's own, since the model takes its mass and permittivity from the study in r²SCAN. HSE06 often makes so wide a gap too narrow, by a few tenths of an eV or, in the widest, by over 2 eV, so levels may lie further from one edge or both than is given, and one just inside the true gap may be missed.", "The remaining notes are on the crystal's structure and ground state.", "Learned potentials relaxed some other structures of this formula and put them higher, and DFT didn't calculate them, so one may still be lower."]}, "run_times": {"this_property": ["Our DFT code, r²SCAN single point (20 atoms, 36 k-points): 7 s on 4 vCPUs (AMD EPYC 9R45).", "Our DFT code, HSE06 single point with band energies (20 atoms, 24 k-points, bands at 2 k-points): 57 s on 16 vCPUs (AMD EPYC).", "Our DFT code, r²SCAN single point with band energies (20 atoms, 64 k-points, bands at 4 k-points): 18 s on 4 vCPUs (Intel Xeon 6975P-C).", "Our DFT code, r²SCAN DFPT Γ-point phonons, permittivity and Born charges with their ground state (20 atoms, 36 k-points, 144-point k-mesh for the field's response in a reduced basis): 27 min on 4 vCPUs (Intel Xeon 6975P-C).", "pydefect, finite-size charge corrections, 12 runs: 2 to 3 s each on 4 vCPUs, summing to 26 s.", "Its runs, timed or not, include those on the perfect crystal, and the semilocal search for the defect's structures."]}}